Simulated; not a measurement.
{"formula": "Ba2SnO4", "space_group": "I4/mmm", "property": "point defect", "of": {"defect": "Al on Sn's site"}, "method": {"name": "r²SCAN supercell at one k-point, searched from several starting structures in PBEsol, corrected for its size, and set against HSE06's band edges", "program": "VASP 6.6.1, with our DFT code for the band edges and the permittivity, and pydefect 0.10.1 for the correction", "known_error": "Twenty-four acceptors' levels were 0.26 eV from measured ones on average, and mostly too deep, and localised holes were up to 0.8 eV too deep; formation energies were 0.5 eV off for Schottky and Frenkel pairs, nearly all in halides, and a like calculation of neutral oxygen vacancies was 0.8 eV off."}, "notes": ["Charges from +3 to −1 were calculated, in a supercell of 63 atoms whose images lie 11.1 Å apart. There, at one k-point, VASP relaxed 15 defect structures with PBEsol, and then, with r²SCAN, the best at each charge that the defect held. A relaxation stops, often at its first step in the second functional, once it is predicted to gain under 4 meV more in the first or 8 meV in the second, and that gain is counted. One that runs out of steps may have up to 50 meV left. The size correction (after Kumagai and Oba) uses a static permittivity of 12.9 to 19.6 by axis.", "The remaining notes are on the crystal's structure and ground state.", "The gap in r²SCAN is typically 20 to 30% too narrow, by our tests."], "caution": "Some of these results are doubtful; see the notes after them.", "structure": {"cell": {"a": 4.159, "c": 13.311}, "sites": [["Ba", "4e", 0, 0, 0.3538], ["Sn", "2a", 0, 0, 0], ["O", "4c", 0, 0.5, 0], ["O", "4e", 0, 0, 0.1552]], "relaxed_in": "r²SCAN", "starting_structure": "a measured one from the Crystallography Open Database"}, "values": {"host_band_gap_eV": 4.37, "stable_charges": [0, -1], "further_charges_may_be_stable": true, "transition_levels": [{"charges": "0/-1", "above_valence_band_eV": 1.35, "below_conduction_band_eV": 3.02, "kind": "hole localised at the defect"}], "formation_energy_with_fermi_level_at_valence_band_top_eV": {"0": 1.24, "-1": 2.58}, "formation_energy_with_fermi_level_in_mid_gap_eV": 0.4, "growth_for_these_energies": {"favours_the_defect": "most", "chemical_potentials_from_elements_at_0_K_eV": {"Al": -7.19, "Sn": -4.73}, "in_equilibrium_with": ["O₂ gas at 1000 K and 1 bar", "solid Ba₄Al₂O₇ from the Materials Project"]}, "unpaired_electrons": {"0": 1, "-1": 0}, "capture_of_a_carrier": {"charge_before": 0, "captures": "electron", "zero_phonon_line_eV": 3.02, "relaxation_energy_eV": 0.91, "mean_phonon_energy_meV": 50, "huang_rhys_factor": 18.3, "classical_barrier_to_nonradiative_capture_eV": 1.24, "emission_peak_if_radiative_eV": 2.12, "emission_width_at_300_K_eV": 0.58}}, "ground_state": {"method": "r²SCAN", "program": "our DFT code", "energy_above_hull_meV_per_atom": 0, "magnetic_order": "none"}, "notes_on_the_results": {"notes": ["Aligned by the mean electrostatic potential, HSE06's valence-band top lies 0.77 eV below r²SCAN's, and its conduction-band bottom 0.16 eV above r²SCAN's, whose gap is 3.44 eV with the supercell's settings. These values leave out spin–orbit coupling, which hardly changes the ground state's gap. Unless it is said below, a deep level stays put while those edges move, so its depth changes by that edge's shift.", "At the level (0/−1) the hole is localised on a single O (one with 1 Al and 5 Ba neighbours). Its energy is taken from the orbital that it empties, in the distorted cell with that orbital filled, since r²SCAN would spread it out, and moves with the valence-band top from r²SCAN to HSE06. It isn't clear whether one of its orbitals shifts with a band edge from r²SCAN to HSE06, which leaves its level (+3/+1) unsettled.", "At a charge of −1, it has 6 O at 1.95 to 2.02 Å, where Sn had 6 O at 2.08 Å. At a charge of +1, with two unpaired electrons and 77% of the atoms' spin on six O, it has 6 O at 1.88 to 1.98 Å, where Sn had 6 O at 2.08 Å. At a charge of +3, it has 6 O at 1.82 to 1.94 Å, where Sn had 6 O at 2.08 Å, and lies 0.3 Å off the site, and 2 O atoms have moved 0.7 Å towards the defect's site. At a charge of 0 the defect has the localised hole. 68% of its orbital is on one O, with 20% in all on two more O nearby. The first O's bond to Al, of 1.95 Å, hardly changes, and its 5 bonds to Ba, of 2.73 to 2.86 Å, lengthen by between 0.09 and 0.18 Å.", "At a charge of 0 the defect can capture an electron from the conduction-band bottom, which frees 3.02 eV. The atoms then move, by 2.7 amu^½ Å in mass-weighted distance, and give 0.91 eV to phonons, so the emission peaks at 2.12 eV. Of that relaxation, 0.35 eV is the correction for the cell's size, mostly for the ions' polarisation beyond it. The motion and its forces are only those within the cell. By the forces that set off that motion, the phonons' mean energy is 50 meV, and so the Huang–Rhys factor is 18. That makes the band 0.50 eV wide at half its height in the cold, and 0.58 eV at 300 K. The two states' parabolas cross 1.2 eV up, which is the classical barrier to capture without light. Any error in HSE06's gap passes into these energies. Stiff modes rule the phonons' mean energy, so the Huang–Rhys factor is a lower bound. In our tests in GaN, this method's emission peaks were 0.15 to 0.9 eV too low.", "The energy at a charge of +3 turns on whether one of its orbitals shifts with a band edge from r²SCAN to HSE06, so neither that nor its levels are settled. At a charge of +1, but for the move of the valence-band top to HSE06's, holes are bound hardly more deeply than in the perfect crystal, if at all, and may lie on the host. So that charge isn't counted. By this method a hole also traps itself in the perfect crystal, by 0.44 eV, so no more than the rest of its depth binds it to the defect. Whether a charge more positive than 0 is stable isn't known, since that turns on an energy that this method can't give.", "These numbers aren't settled, and are only for information. With the Fermi level at the valence-band top, the formation energy came out at 0.11 eV at a charge of +3, 0.34 eV at +2 and 0.45 eV at +1. Counted from the valence-band top, the runs put the level (+3/+1) at 0.17 eV and the level (+1/0) at 0.79 eV.", "O₂ is taken as no richer than at 1000 K and 1 bar, and all else is at 0 K. With the Fermi level less than 1.79 eV below the conduction-band bottom its energy is below zero, so it would form until it had pushed the Fermi level back.", "Each charge's spin was chosen in PBEsol, at a k-point that splits degenerate levels, so a higher one may be the true one. This Al has no valence electron left to give once the defect's charge is −1, so at +3 the further holes are on the host's atoms, some of which may have formed a new bond. Only the nearest neighbours are listed, so longer bonds may be left out. HSE06 often makes so wide a gap too narrow, by a few tenths of an eV or, in the widest, by over 2 eV, so levels may lie further from one edge or both than is given, and one just inside the true gap may be missed. The edges' error also passes into the formation energies of charged states, and of those with a shallow or localised carrier."]}, "run_times": {"this_property": ["Our DFT code, r²SCAN single point (7 atoms, 72 k-points): 4 s on 4 vCPUs (Intel Xeon).", "Our DFT code, HSE06 single point with band energies (7 atoms, 75 k-points, bands at 4 k-points): 42 s on 16 vCPUs (Intel Xeon).", "Our DFT code, r²SCAN single point with band energies (7 atoms, 147 k-points, bands at 4 k-points): 4 s on 4 vCPUs (Intel Xeon).", "Our DFT code, r²SCAN DFPT Γ-point phonons, permittivity and Born charges with their ground state (7 atoms, 72 k-points, 72-point k-mesh for the field's response in a reduced basis): 4.4 min on 4 vCPUs (Intel Xeon).", "pydefect, finite-size charge corrections, 25 runs: 1 to 3 s each on 4 vCPUs (AMD EPYC), summing to 58 s.", "Its runs, timed or not, include those on the perfect crystal, and any on an element, but not those behind its hull of competing phases."]}}